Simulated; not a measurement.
{"step": "SiHF2* → SiHF* + F*", "face": "NiSi(111)", "about": "Part of a network of reactions for the thermal atomic layer deposition of NiSi on itself. The slab was cut from the crystal at rev-vdW-DF2's lattice (a = 5.156, b = 3.364, c = 5.600 Å), and is 8.2 Å thick, with its lowest 57% of atoms held and Ni and Si outermost. In rev-vdW-DF2 it had the lowest surface energy, by only 1 to 3%, of 39 endings of 9 low-index faces that aren't polar, each in its smallest cell, at chemical potentials midway between those of the film's equilibria with its two neighbouring solids. In rev-vdW-DF2's tests of this slab with Cl, CO and an adatom, a finer k-mesh than the energies' moved an energy of adsorption by up to 0.01 eV (0.8%), a wider cell (where the site was the same) by 0.009 eV (0.7%), and more held layers by 0.03 eV (2.3%), where the percentages are of those energies' mean size.", "method": "Plane-wave PAW DFT in our DFT code. rev-vdW-DF2 made the structures and vibrations, from starts that learned potentials proposed, and r²SCAN+rVV10, optB88-vdW and RPBE are single points on those structures. optB88-vdW is close kin to rev-vdW-DF2, so their agreement shows little, and RPBE has no dispersion, so it binds large fragments too weakly. A star marks what is adsorbed. Each fragment is alone in its cell on a clean face, where a film that grows is crowded and rough. Energies are electronic, with no zero-point energy unless they say so. The slab is Ni42Si48, with its lowest 51 atoms held, in a cell of 1.16 nm² by 25 Å, with a dipole correction. Its k-mesh is 2×2 shifted for structures and 3×3 shifted for energies, which are extrapolated from a Gaussian smearing of 0.2 eV. Each energy had a search for lower electronic states. rev-vdW-DF2's also tested for a magnet, and the other methods have spin only where it found one. Wavenumbers are with the slab held still, so by the reduced mass the stretch of a bond to one of its atoms is too low, by up to about half where that atom is much the lighter. Reactants and products are each at their lowest found, and apart, from runs that aren't among those timed here. Atoms count as bonded within 1.22 times the sum of their covalent radii plus 0.1 Å, and hollows of different stacking aren't told apart.", "search": "The learned potential PET-MAD began 18 scans and 40 guesses with the bonds half made, and refined the lowest, which it also tried at 24 other places. Another learned potential climbed from 32 copies of the lowest tops. DFT tried 2 of the lowest paths, and a lower one may exist. Moves between sites and conformers are taken to be faster than the step. One calculator jumped between all these structures, which is the likely cause of any warning on its trajectory's energy.", "known_errors": ["Against 15 barriers of small molecules on Ru, Rh, Ir and NiAl, derived from measurements (three are those of functionals that match molecular beams, one of them RPBE), the mean absolute error was 0.41 eV (46% of the mean size) in rev-vdW-DF2, 0.50 (55%) in r²SCAN+rVV10, 0.35 (39%) in optB88-vdW and 0.16 (18%) in RPBE. On average rev-vdW-DF2 put the 7 from the gas 0.56 eV (77%) too low, the 5 splittings on the surface 0.29 eV (31%) too low and the 3 recombinations 0.28 eV (22%) too high. In rev-vdW-DF2, 29 differences between them of over 0.2 eV (0.87 on average) were 58% off, and 86% had the right sign. So rev-vdW-DF2 missed our pass mark (0.2 eV and 25%, with differences under 50% off and 85% right in sign). RPBE met it. Trends between faces are barely tested. No measured case had a halogen, a precursor or a large ligand, or was on Mo or a silicide.", "A random 162 steps were searched again on PET-MAD alone, about three times as hard and from another seed. In rev-vdW-DF2 its top was over 0.1 eV lower (about 14% of a typical barrier) in 24, and that much higher in 11. Only 10 of the lower ones were converged saddles that lead to the products, and those were at most 0.5 eV lower.", "As a test of the program alone, VASP made r²SCAN+rVV10 single points on the same structures for 1099 steps of smaller fragments without spin. Its barriers differed from our DFT code's by a mean 0.004 eV (0.6% of their mean size), and by at most 0.03."], "outcome": "The top is a saddle that was converged on DFT's forces, with a negative curvature along its mode. DFT relaxations from its two sides gave the structures before and after it. Those could stop at 0.05 eV/Å, so either may be a shelf and no true minimum.", "top_above_the_reactants_eV": {"rev-vdW-DF2": 0.54, "r²SCAN+rVV10": 0.51, "optB88-vdW": 0.63, "RPBE": 0.76, "range": "0.25 eV, 41% of their mean size (0.12 eV without RPBE)"}, "reaction_energy_eV": {"rev-vdW-DF2": -0.39, "r²SCAN+rVV10": -0.48, "optB88-vdW": -0.34, "RPBE": -0.33, "range": "0.15 eV, 39% of their mean size (0.14 eV without RPBE)", "signs": "agree"}, "rates": {"about": "By transition-state theory, at kT/h over the highest in free energy of the top and the two sides, with no tunnelling, diffusion or count of equivalent paths. Where two fragments meet, a constant is per site, and is to be multiplied by both coverages. The adsorbate's atoms vibrate harmonically on a rigid slab, with imaginary modes and those under 50 cm⁻¹ raised to that, which understates the entropy of what is loosely bound.", "°C": [200, 300, 400], "forward": {"rev-vdW-DF2_zero_point_change_to_the_top_eV": -0.04, "rev-vdW-DF2_prefactor_over_the_top_at_300_°C_per_s": "1.0e+12", "log10_rate_constant_per_s": {"rev-vdW-DF2": [6.7, 7.7, 8.3], "r²SCAN+rVV10": [7.0, 7.9, 8.5], "optB88-vdW": [5.7, 6.8, 7.6], "RPBE": [4.3, 5.7, 6.7], "range": [2.7, 2.2, 1.8], "range_without_RPBE": [1.3, 1.1, 0.9]}}, "backward": {"rev-vdW-DF2_zero_point_change_to_the_top_eV": -0.01, "rev-vdW-DF2_prefactor_over_the_top_at_300_°C_per_s": "3.7e+12", "log10_rate_constant_per_s": {"rev-vdW-DF2": [2.8, 4.6, 5.8], "r²SCAN+rVV10": [2.1, 4.0, 5.2], "optB88-vdW": [2.4, 4.2, 5.4], "RPBE": [1.1, 3.1, 4.5], "range": [1.7, 1.5, 1.3], "range_without_RPBE": [0.7, 0.6, 0.6]}}}, "in_rev-vdW-DF2": {"apart": {"SiHF2*": "Si to 1 Si", "F*": "F to 1 Si", "SiHF*": "Si to 2 Si"}, "along_the_path": {"before": {"eV_against_the_top_on_the_structures_mesh": -0.24, "parting_F1–Si2_Å": 1.63, "bonded": "Si to 1 Ni"}, "top": {"eV_against_the_top_on_the_structures_mesh": 0.0, "parting_F1–Si2_Å": 1.97, "bonded": "F to 1 Si; Si to 1 Ni and 2 Si"}, "after": {"eV_against_the_top_on_the_structures_mesh": -0.49, "parting_F1–Si2_Å": 3.23, "bonded": "F to 1 Si; Si to 1 Ni and 1 Si"}}, "at_the_top": {"bonds_to_the_slab_Å": {"F1–Si(s)": [1.8], "Si2–Ni(s)": [2.3], "Si2–Si(s)": [2.61, 2.88]}, "own_bonds_Å": {"F1–Si2": 1.97, "Si2–H3": 1.5, "Si2–F4": 1.61}, "bader_charge_e": -0.43, "bader_charges_e": {"F1": -0.9, "Si2": 1.94, "H3": -0.62, "F4": -0.85}, "work_function_eV": {"clean": 4.92, "with_it": 5.09}, "d_band_centre_of_the_bonded_atoms_when_clean_eV": -2.02, "largest_move_of_a_slab_atom_Å": 0.24, "wavenumbers_cm-1": "10 77 117 139 155 203 264 386 730 812 822 2094", "structure_Å": "F1 0.00 0.00 1.46; Si2 -1.90 0.52 1.51; H3 -1.46 1.83 2.07; F4 -2.22 -0.38 2.81; Si(s) 0.94 -0.23 -0.06; Si(s) -1.83 2.39 -0.69; Si(s) -2.23 -1.35 -0.28; Ni(s) -3.53 0.63 -0.11"}}, "doubts": ["Some of these results are doubtful; see the notes after them."], "notes_on_the_results": {"doubts": ["On a rigid slab the saddle has no imaginary mode, so its lowest one is left out of the rates."]}, "run_times": ["a search for a fragment's poses with the learned potential PET-MAD (94 atoms): 730 s on 16 vCPUs (AMD EPYC).", "a search for a step's saddles with the learned potential PET-MAD (94 atoms): 1,525 s on 16 vCPUs (AMD EPYC).", "rev-vdW-DF2 search for a saddle and its ends in our DFT code, with the learned potential PET-MAD choosing the steps, 2 runs (94 atoms): 307 to 821 s each on 16 vCPUs (AMD EPYC).", "rev-vdW-DF2 relaxation of a slab in our DFT code (90 atoms): 40 s on 16 vCPUs (AMD EPYC).", "rev-vdW-DF2 single point on a slab in our DFT code, with a search for lower electronic states, 3 runs (90 to 94 atoms): 27 to 384 s each on 16 vCPUs (AMD EPYC).", "r²SCAN+rVV10 single point on a slab in our DFT code, with a search for lower electronic states, 2 runs (90 to 94 atoms): 126 to 190 s each on 16 vCPUs (AMD EPYC).", "optB88-vdW single point on a slab in our DFT code, with a search for lower electronic states, 2 runs (90 to 94 atoms): 44 to 72 s each on 16 vCPUs (AMD EPYC).", "RPBE single point on a slab in our DFT code, with a search for lower electronic states, 2 runs (90 to 94 atoms): 29 to 66 s each on 16 vCPUs (AMD EPYC).", "searches for saddles and their ends with a learned potential, and not DFT (94 atoms): 20 s on one shared H100.", "rev-vdW-DF2 force constants of an adsorbate by finite differences in our DFT code (94 atoms): 490 s on 16 vCPUs (AMD EPYC)."]}